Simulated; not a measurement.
{"formula": "CaPdPtAl5", "space_group": "Imm2", "property": "relaxed structure and formation energy", "method": {"name": "r²SCAN", "program": "dft", "known_error": "On alloys and other crystals with few anions or none in our tests, it missed measured formation enthalpies by 0.05 eV per atom and volumes by 1.5% on average. Its competing phases and elements may have used any of our builds. Put on one zero, their energies agreed within 0.13 meV per atom in nine of ten, but about one magnetic run in fifty ended in another state."}, "notes": ["A learned potential took the relaxation's first steps, and DFT finished it. No distortion of lower symmetry was looked for, except any that an order of spins or orbitals brings, so the crystal may be unstable against one.", "The values with spin–orbit coupling rest on a further run, with no atom moved. All the others leave it out.", "The hull is built from a list of measured and predicted phases of these elements, in the same method. Most of those were relaxed by a learned potential and then loosely by DFT, which in a few left the potential's cell as it was.", "In our tests the cohesive energies of 22 transition metals missed by 0.4 eV per atom on average, and a compound carries its elements' errors in proportion.", "The states at the Fermi level are averaged over about 0.1 eV.", "A label such as Al1 counts that element's sites, in the structure's order.", "Our list of phases has no other structure of this formula, so none was compared."], "values": {"formation_energy_eV_per_atom": -0.755, "energy_above_hull_meV_per_atom": 60, "cohesive_energy_eV_per_atom": 4.48, "band_gap_eV": 0.0, "states_at_fermi_level_per_eV_per_atom": 0.28, "unenhanced_sommerfeld_coefficient_mJ_per_K2_per_mol_of_atoms": 0.67, "density_g_per_cm3": 5.43, "volume_Å3_per_atom": 18.21, "magnetic_order": "none", "formation_energy_with_spin_orbit_eV_per_atom": -0.752, "band_gap_with_spin_orbit_eV": 0.0, "states_at_fermi_level_with_spin_orbit_per_eV_per_atom": 0.29, "dimensions_of_bonding": 3, "is_polar": true, "nearest_neighbours_Å": {"Pd–Al": 2.4, "Pt–Al": 2.42, "Ca–Pt": 3.2}, "neighbours": {"Ca": "2 Pt at 3.20 Å, 2 Pd at 3.23 Å and 14 Al at 3.38 to 3.72 Å", "Pd": "7 Al (1 at 2.40, 2 at 2.51 and 4 at 2.61 Å) and 2 Ca at 3.23 Å", "Pt": "7 Al (1 at 2.42, 2 at 2.51 and 4 at 2.60 Å) and 2 Ca at 3.20 Å", "Al1": "1 Pd at 2.40 Å, 1 Pt at 2.42 Å (Pd–Al–Pt 180°), 8 Al (4 at 2.86 and 4 at 2.88 Å) and 2 Ca at 3.69 Å", "Al2": "1 Pd at 2.51 Å, 2 Pt at 2.60 Å, 6 Al at 2.78 to 3.00 Å and 3 Ca (2 at 3.41 and 1 at 3.66 Å)", "Al3": "1 Pt at 2.51 Å, 2 Pd at 2.61 Å, 6 Al at 2.80 to 3.00 Å and 2 Ca at 3.38 Å"}, "lowest_mixture_of_other_formulas": [{"formula": "Ca2Pt3Al9", "space_group": "Cmcm", "share_of_atoms": 0.583, "formation_energy_eV_per_atom": -0.869}, {"formula": "Ca2Pd3Al9", "space_group": "Cmcm", "share_of_atoms": 0.292, "formation_energy_eV_per_atom": -0.659, "structure_is_by_analogy": true}, {"formula": "PdAl", "space_group": "P2_13", "share_of_atoms": 0.125, "formation_energy_eV_per_atom": -0.926, "structure_is_from": "the Materials Project"}], "energy_above_that_mixture_meV_per_atom": 60}, "structure": {"cell": {"a": 4.014, "b": 7.376, "c": 9.839}, "sites": [["Ca", "2a", 0, 0, 0], ["Pd", "2b", 0, 0.5, 0.243], ["Pt", "2b", 0, 0.5, 0.7539], ["Al", "2b", 0, 0.5, -0.0006], ["Al", "4d", 0, 0.1885, 0.3444], ["Al", "4d", 0, 0.1897, 0.6493]], "relaxed_in": "r²SCAN", "before_relaxation": {"source": "a calculated one from the Open Quantum Materials Database", "space_group": "Imm2", "cell": {"a": 3.998, "b": 7.45, "c": 9.912}, "sites": [["Ca", "2a", 0, 0, 0], ["Pd", "2b", 0, 0.5, 0.2449], ["Pt", "2b", 0, 0.5, 0.7538], ["Al", "2b", 0, 0.5, 0], ["Al", "4d", 0, 0.1898, 0.3477], ["Al", "4d", 0, 0.1912, 0.6478]]}}, "notes_on_the_results": {"notes": ["The formation energy is relative to fcc Ca, fcc Pd (ferromagnetic in r²SCAN, unlike the real metal; the moments lower that metal by about 10 meV per Pd atom), fcc Pt and fcc Al.", "No moments survive from a start with parallel spins."]}, "run_times": {"relaxation_and_ground_state": ["The learned potential PET-MAD, first guess at the structure, which DFT may not use (8 atoms): 11 s on 4 vCPUs (AMD EPYC).", "r²SCAN single point, 4 runs (8 atoms): from 5 s (288 k-points, light settings) to 20 s (288 k-points, spin-polarised, light settings) on 4 vCPUs (AMD EPYC), summing to 49 s.", "r²SCAN relaxation, 2 runs (8 atoms): 11 s (576 k-points, 3 steps) and 12 s (288 k-points, 5 steps) on 16 vCPUs (AMD EPYC).", "r²SCAN single point with band energies (8 atoms, 288 k-points, bands at 244 k-points): 12 s on 16 vCPUs (AMD EPYC).", "r²SCAN single point with density of states (8 atoms, 135 k-points, 1,080-point k-mesh for the density of states): 17 s on 4 vCPUs (AMD EPYC).", "r²SCAN+SOC single point with density of states (8 atoms, 135 k-points, 1,080-point k-mesh for the density of states): 24 s on 16 vCPUs (AMD EPYC).", "Together these used 21 vCPU-minutes."]}}